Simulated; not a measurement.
{"formula": "SnS2", "space_group": "P-3m1", "property": "relaxed structure and ground state", "method": {"name": "PBEsol", "program": "VASP 6.6.1", "in_general": "The crystal is relaxed with density functional theory in VASP, a plane-wave PAW code, using PBEsol, a GGA functional, with spin. DFT starts from a learned potential's guess (PET-MAD or PET-OMat) where that lies near the starting structure, and from the starting structure too where the guess goes far. A few collinear magnetic orders are tried wherever a moment survives, and the relaxation keeps the starting symmetry unless such an order lowers it. All this is at 0 K, for perfectly ordered crystals, without zero-point energy, spin–orbit coupling, a Hubbard U or long-range dispersion forces. VASP gives the energies, forces and stresses, and our own optimiser moves the atoms and the cell, with the stress corrected for the finite cutoff."}, "structure": {"cell": {"a": 3.651, "c": 6.072}, "sites": [["Sn", "1a", 0, 0, 0], ["S", "2d", "1/3", "2/3", 0.2427]], "relaxed_in": "PBEsol", "starting_structure": "a measured one from the Crystallography Open Database", "before_relaxation": {"space_group": "P-3m1", "cell": {"a": 3.646, "c": 5.893}, "sites": [["Sn", "1a", 0, 0, 0], ["S", "2d", "1/3", "2/3", 0.2473]]}}, "values": {"volume_Å3_per_atom": 23.36, "density_g_per_cm3": 4.33, "formation_energy_eV_per_atom": -0.419, "band_gap_eV": 1.41, "least_direct_gap_eV": 1.79, "magnetic_order": "none"}, "measured": ["Measured at 294 K: a = 3.646 Å and c = 5.893 Å (Dalton transactions, 2016; COD 7038079). The relaxed volume is 3.3% larger. In the measured cell, the relaxed fractional coordinates put every atom within 0.03 Å of its measured place."], "notes_on_the_results": {"notes": ["Relaxed SnS₂: space group P-3m1, 3 atoms in the primitive cell, 23.36 Å³ per atom, 4.33 g/cm³", "Neighbours: Sn has 6 S at 2.57 Å [SnS₆ octahedron]. S has 3 Sn at 2.57 Å. The shortest Sn–Sn distance is 3.65 Å.", "The strongest bonds, judged by their lengths, form layers, and the shortest contact between those is S–S at 3.77 Å.", "Formation energy: −0.419 eV per atom, from white Sn (space group I4_1/amd; PBEsol puts this form 30 meV per atom lower than grey Sn) and orthorhombic S₈ (space group Fddd).", "Magnetism: no moments survive from a start with parallel spins.", "Band gap (PBEsol): 1.41 eV, indirect, from a point near k = (0.15, 0, 0.14) to a point near k = (0, 0.47, 0.33). The least direct gap is 1.79 eV, at a point near k = (0, 0.46, 0.27). Here k is in the reciprocal axes of the conventional cell."]}, "run_times": {"this_calculation": ["The learned potential PET-MAD, first guess at the structure, which DFT may not use (3 atoms): 9 s on 4 vCPUs (Intel Xeon).", "VASP, PBEsol single point (3 atoms, 75 k-points, spin-polarised, light settings): 11 s on 16 vCPUs (AMD EPYC).", "The learned potential PET-OMat, finite-difference Hessian to precondition DFT's relaxation, 2 runs (3 atoms): 8 to 10 s each on 4 vCPUs (AMD EPYC).", "VASP, PBEsol relaxation, 2 runs (3 atoms, 3 steps): 20 s (75 k-points) and 35 s (320 k-points) on 16 vCPUs (AMD EPYC).", "VASP, PBEsol single point with band energies (3 atoms, 196 k-points, bands at 173 k-points): 21 s on 16 vCPUs (AMD EPYC).", "Together these used 25 vCPU-minutes."]}}